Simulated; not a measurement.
{"formula": "Pr8C8Cl5", "space_group": "P2_1/c", "property": "Bader charges", "method": {"name": "r²SCAN, with Bader's analysis of the density", "program": "our DFT code", "known_error": "In our tests on ten compounds of lanthanides with 4f in the core, our DFT code's charge on the lanthanide was 0.03 to 0.08 e higher than VASP's, and no other element's differed by more."}, "notes": ["Sites are numbered by element in the order of the structure's list, and are given only where an element's atoms differ by 0.05 e or more.", "A Bader charge is not an oxidation state: in a salt it's usually smaller, and in an alloy it also counts how the atoms share the space.", "Our own script averages the atoms' charges, and gives any maximum of the density on a bond between two like atoms of a non-metal or metalloid to those atoms.", "Electrons between the atoms, as in an electride, count as an atom's unless the density has a maximum there.", "The remaining notes are on the crystal's structure and ground state.", "Pr is calculated as trivalent, with its 4f electrons held in the core, so their moment and levels are left out. Its PAW file is pslibrary's, regenerated with an added f projector that was set by agreement with VASP."], "values": {"mean_charges_e": {"Pr": 1.71, "C": -1.18, "Cl": -0.85}, "charges_of_unlike_sites_e": {"Pr1": 1.74, "Pr2": 1.7, "Pr3": 1.71, "Pr4": 1.69}, "mean_basin_volumes_Å3": {"Pr": 21.1, "C": 15.4, "Cl": 28.8}}, "structure": {"cell": {"a": 7.679, "b": 16.983, "c": 6.877, "beta": 103.93}, "sites": [["Pr", "4e", 0.1946, 0.1727, 0.896], ["Pr", "4e", 0.2728, 0.0486, 0.3833], ["Pr", "4e", 0.3508, 0.571, 0.3755], ["Pr", "4e", 0.43, 0.6958, 0.8745], ["C", "4e", 0.3377, 0.2151, 0.284], ["C", "4e", 0.3991, 0.0848, 0.7796], ["C", "4e", 0.4472, 0.1606, 0.2349], ["C", "4e", 0.4793, 0.5392, 0.7768], ["Cl", "2a", 0, 0, 0], ["Cl", "4e", 0.0865, 0.5973, 0.9822], ["Cl", "4e", 0.1547, 0.7037, 0.4867]], "relaxed_in": "r²SCAN", "starting_structure": "a calculated one from the Materials Project"}, "ground_state": {"method": "r²SCAN", "program": "our DFT code", "energy_above_hull_meV_per_atom": 0, "magnetic_order_without_4f_moments": "none"}, "run_times": {"this_property": ["Our DFT code, r²SCAN single point with Bader charges (42 atoms, 126 k-points): 79 s on 16 vCPUs (AMD EPYC)."]}}